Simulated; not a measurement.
{"formula": "Ni3GeSe2S2", "space_group": "C2", "property": "altermagnetism and spin splitting", "method": {"name": "r²SCAN", "program": "dft", "known_error": "Its classing of a given order agreed with a second analysis for all 137 antiferromagnets in our tests, so it is as sure as the calculated order and structure."}, "notes": ["The remaining notes are on the crystal's structure and ground state.", "r²SCAN's large moments can open a gap in a chalcogenide or pnictide of Fe, Co or Ni that is really a metal, as FeSe is, though a real gap may also be over twice as wide.", "r²SCAN can choose the wrong magnetic order, or give one to a crystal that really has none."], "values": {"is_altermagnet": false, "largest_spin_moment_within_a_sphere_μB": 0.98}, "structure": {"cell": {"a": 11.891, "b": 5.171, "c": 5.372, "beta": 115.61}, "sites": [["Ni", "2a", 0, 0, 0], ["Ni", "4c", 0.2483, 0.4447, 0.2158], ["Ge", "2b", 0, 0.4591, 0.5], ["Se", "4c", 0.1311, 0.7249, 0.3631], ["S", "4c", 0.1257, 0.2086, 0.8657]], "relaxed_in": "r²SCAN", "starting_structure": "a calculated one from the Open Quantum Materials Database"}, "ground_state": {"method": "r²SCAN", "program": "dft", "energy_above_hull_meV_per_atom": 84, "magnetic_order": "antiferromagnetic"}, "notes_on_the_results": {"notes": ["In the calculated order, spins are parallel out to 3.92 Å, and opposed in all of the Ni1–Ni2 pairs at 3.99 Å and in all of the Ni2–Ni2 pairs at 3.99 Å. An element's sites are numbered as they come in the structure. The real crystal's pattern can be another.", "It isn't an altermagnet, since a translation takes one spin's atoms to the other's, which makes the two spins' bands the same at every k-point. None of the orders that were searched is one."]}}